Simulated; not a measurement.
{"formula": "TiAt2", "space_group": "P-3m1", "property": "refractive index and optical absorption", "method": {"name": "r²SCAN+rVV10 by independent particles, moved to HSE06's gap, without excitons, local fields, phonons or spin–orbit coupling", "program": "dft", "known_error": "We have no test on magnets, and in our tests on 54 other crystals with direct gaps over 1.2 eV, it missed the refractive index measured below the gap by 3% on average."}, "notes": ["Spin–orbit coupling, which is left out, narrows the band gap by an estimated 0.06 eV, and may move the onsets by as much.", "HSE06 can hold up moments and open a false gap in a compound that is really a metal, as many with one d electron or a mixed valence are.", "The onsets share the error of HSE06's gap. In our tests on 44 magnetic insulators of 3d metals, HSE06 missed the measured gap, mostly an edge of absorption, by 0.7 eV on average, and was usually too wide.", "The remaining notes are on the crystal's structure and ground state.", "Nearly all the compounds of At from which the hull is built are copies of like elements' compounds, so a missing competing phase is likelier than usual.", "Spin–orbit coupling, left out unless a result names it, is strong in At. In our r²SCAN tests it raised four astatides' formation energies by 0.2 eV per At atom, lowered KAtF₄'s by as much, and narrowed the astatides' gaps by up to 0.9 eV.", "A non-collinear magnetic order, of which none was calculated, may be lower.", "Without a U, the gap in r²SCAN+rVV10 of a compound with moments on an open d shell can be several times too narrow.", "r²SCAN+rVV10 can choose the wrong magnetic order, or give one to a crystal that really has none."], "caution": "Some of these results are doubtful; see the notes after them.", "values": {"refractive_index_at_long_wavelengths": 2.3, "electronic_permittivity": 5.31, "refractive_index_at_589_nm": 2.49, "refractive_index_at_589_nm_by_polarisation": {"across c": 2.6, "along c": 2.27}, "birefringence_at_long_wavelengths": 0.22, "birefringence_at_589_nm": 0.466, "abbe_number": null, "onset_of_direct_absorption_at_1_per_μm_eV": 2.52, "onset_above_band_gap_eV": 0.24, "onset_of_direct_absorption_at_10_per_μm_eV": 2.56, "direct_absorption_at_589_nm_per_μm": 0, "efficiency_of_an_ideal_solar_cell_0.5_μm_thick_by_direct_absorption_percent": 10.2}, "structure": {"cell": {"a": 4.233, "c": 6.988}, "sites": [["Ti", "1a", 0, 0, 0], ["At", "2d", "1/3", "2/3", 0.2485]], "relaxed_in": "r²SCAN+rVV10", "starting_structure": "a guess, made by putting other elements into another crystal's structure, with its cell estimated from like compounds, by learned potentials and a fit to DFT's volumes"}, "ground_state": {"method": "r²SCAN+rVV10", "program": "dft", "energy_above_hull_meV_per_atom": 0, "magnetic_order": "antiferromagnetic"}, "notes_on_the_results": {"notes": ["Every transition is moved up by 1.61 eV, which makes the least direct gap 2.52 eV, as in HSE06. The band gap in HSE06 is 2.28 eV, and without phonons nothing is absorbed between the two.", "The transition across r²SCAN+rVV10's least direct gap is weak: its Kane energy 2|p|²/m is 0.13 eV, as a mean over polarisations (0.20 across c and 0.00 along c). No transition at that point up to 3.0 eV higher has a mean Kane energy of 1 eV. But absorption is strong just above that gap, so the transition across the least direct gap doesn't describe the edge.", "The polarisations' onsets lie close together: their spread, from where one reaches 1 per μm to where all do, is 0.05 eV.", "Up to 10 eV, the mean ε₂, smoothed by 0.1 eV, has 5 peaks, of which the lowest in energy and the most prominent are 3.3 at 2.7 eV, 1.9 at 3.6 eV, 8.3 at 6.6 eV and 7.2 at 9.0 eV.", "The mean index rises by 0.6074 from 656 to 486 nm, for an Abbe number of 2.5, which doesn't count, since the crystal absorbs at or near those wavelengths.", "Sunlight (AM1.5G) offers 9.3 mA/cm² above the band gap of 2.28 eV, of which a film 500 nm thick on a mirror, with no reflection at its front, absorbs 5.6 by direct transitions. With only the radiative loss of a perfect absorber with that gap, a film's efficiency would be 10.2%. That is as uncertain as the absorption near the edge.", "The shift exceeds the gap that it corrects, so the strength of the absorption near the edge is uncertain. Where that absorption is strong, the index is uncertain too, even at long wavelengths. In a magnet one shift for all transitions is crude, and those within an ion's own shell, which colour many such crystals, are missing. Its magnetic order, with its orbitals, has less symmetry than the given structure, and so adds to any difference between polarisations. Domains, or warmth, would average that part out. Local fields would lower the index and the absorption most for light polarised perpendicular to its layers. In our tests on four layered semiconductors, that index less the one within the layers was 0.2 to 0.6 too high, so a large birefringence may be half the real one, and a small one many times too small or of the wrong sign. If p, d or f levels of At form a band edge, spin–orbit coupling mixes them, which can brighten a weak or forbidden transition, though not one that parity forbids.", "The order of its spins splits polarisations that the given structure makes alike, so the spread of the onsets is unsure, and the birefringence may owe something to that order.", "The remaining notes are on the crystal's structure and ground state.", "In its magnetic order, a distortion strains the crystal by up to 0.2%, which is averaged out in the structure that is given."]}, "run_times": {"this_property": ["HSE06 single point with band energies (6 atoms, 45 k-points, bands at 13 k-points, spin-polarised): 3.0 min on 16 vCPUs (Intel Xeon).", "r²SCAN+rVV10 single point with independent-particle optics, 2 runs (6 atoms, 288 k-points, spin-polarised): 21 s (1 k-point for the optics, 21 empty bands) and 8.5 min (48 empty bands, k·p interpolation between the k-points) on 16 vCPUs.", "Together these used 3.2 vCPU-hours."]}}